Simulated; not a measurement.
{"formula": "Y2CuSi3", "space_group": "P6/mmm", "property": "plasma frequency and Fermi velocity", "method": {"name": "r²SCAN", "program": "The DFT code and BoltzTraP2 26.3.1", "known_error": "In our tests on 28 metals, its plasma frequencies missed the measured ones by 13% in the median and were mostly too high, most of all in the magnets Fe and FeSn, at 1.7 and 2.6 times the measured."}, "notes": ["BoltzTraP2 interpolated the bands from 1288 irreducible k-points. The sums over the Fermi surface are at 300 K, without spin–orbit coupling. The plasma frequency is Drude's, unscreened. All electrons are taken to have one mean free path λ, which isn't calculated. Correlations that make electrons heavier are left out."], "structure": {"cell": {"a": 7.947, "c": 4.102}, "sites": [["Y", "1a", 0, 0, 0], ["Y", "3f", 0.5, 0, 0], ["Cu", "2d", "1/3", "2/3", 0.5], ["Si", "6m", 0.1695, 0.339, 0.5]], "relaxed_in": "r²SCAN", "starting_structure": "a calculated one, made by putting other elements into a structure from the Materials Project or the Crystallography Open Database and relaxing it with the learned potential PET-OMat"}, "values": {"plasma_frequency_eV": 3.37, "rms_fermi_velocity_1e5_m_per_s": 5.14, "resistivity_times_mean_free_path_1e-16_ohm_m2": 23.1, "lowest_plasma_frequency_eV": 2.89, "highest_plasma_frequency_eV": 3.59, "resistivity_times_mean_free_path_along_best_axis_1e-16_ohm_m2": 20.6, "resistivity_times_mean_free_path_along_worst_axis_1e-16_ohm_m2": 30.7}, "ground_state": {"method": "r²SCAN", "program": "dft", "energy_above_hull_meV_per_atom": 12, "magnetic_order": "none"}, "notes_on_the_results": {"notes": ["The plasma frequency is 3.59 eV in the ab plane and 2.89 along c, with a root mean square of 3.37. On their own k-mesh, these sums have 0.31 states per eV and atom at the Fermi level.", "The resistivity times λ is 20.6 × 10⁻¹⁶ Ω m² in the ab plane and 30.7 along c, with a harmonic mean of 23.1.", "The remaining notes are on the crystal's structure and ground state.", "The crystal lies 12 meV per atom above another structure of this formula, one from OQMD in space group Fmmm."]}, "run_times": {"this_property": ["r²SCAN single point with band energies (12 atoms, 250 k-points, bands at 42 k-points): 18 s on 4 vCPUs (AMD EPYC).", "r²SCAN single point with band energies, 8 runs (12 atoms, 250 k-points): from 8 s (bands at 108 k-points) to 30 s (bands at 1,288 k-points) on 16 vCPUs (AMD EPYC), summing to 2.0 min.", "BoltzTraP2, band interpolation and Boltzmann transport, 5 runs (12 atoms): from 4 s (4 bands, 42 irreducible k-points) to 16 s (5 bands, 1,288 irreducible k-points) on 4 vCPUs (AMD EPYC), summing to 37 s.", "Together these used 36 vCPU-minutes."]}}